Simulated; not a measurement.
{"formula": "La2Bi4O9", "space_group": "C2", "property": "surface energy and band edges", "of": {"face": "(1 1 -1)", "terminations": ["2 O, with Bi at 0.19 Å beneath it as cut", "O, with O at 0.37 Å and O at 0.49 Å beneath it as cut"]}, "method": {"name": "r²SCAN on a slab", "program": "dft"}, "notes": ["The slab's two sides differ, so its energy and stress are their means, and any pair of numbers is in the order of the terminations.", "The slab is bare and stoichiometric. A learned potential (PET-OMat) chose its cut.", "The values leave out spin–orbit coupling.", "The remaining notes are on the crystal's structure and ground state.", "The gap in r²SCAN is typically 20 to 30% too narrow, by our tests."], "caution": "Some of these results are doubtful; see the notes after them.", "structure": {"cell": {"a": 18.259, "b": 4.041, "c": 6.92, "beta": 97.52}, "sites": [["La", "4c", 0.2437, 0, 0.751], ["Bi", "4c", 0.0774, 0.5328, 0.8745], ["Bi", "4c", 0.0857, 0.997, 0.347], ["O", "2a", 0, 0.9271, 0], ["O", "4c", 0.1024, 0.9452, 0.6813], ["O", "4c", 0.1066, 0.5106, 0.2102], ["O", "4c", 0.1959, 0.4992, 0.9106], ["O", "4c", 0.2016, 0.0071, 0.3874]], "relaxed_in": "r²SCAN", "starting_structure": "a calculated one from the Alexandria database", "slab": {"atoms": 75, "thickness_A": 17.3, "surface_cell": {"a": 8.01, "b": 9.35, "gamma": 102.7}}}, "values": {"mean_surface_energy_J_per_m2": null, "ionisation_energy_eV": null, "electron_affinity_eV": null}, "ground_state": {"method": "r²SCAN", "program": "dft", "energy_above_hull_meV_per_atom": 58, "magnetic_order": "none"}, "notes_on_the_results": {"notes": ["As cut, the slab has an electric field inside, from a polar cut or from charge that passes between its sides, and it wasn't relaxed. Another termination of this face needn't have one. Such a field tilts a slab's levels, and makes its energy depend on its thickness. So its figures are unreliable, and none is given as a value.", "The cut breaks 5.5 Bi–O (2.22 to 2.70 Å) and 5.5 La–O (2.48 to 2.52 Å) bonds per nm², besides 4.1 Bi–O (2.79 to 3.01 Å) contacts, for the two new faces together."], "on_the_method": {"known_error": "None applies, since it gives no value."}}, "run_times": {"this_property": ["The learned potential PET-OMat, first guess at the structure, which DFT may not use (15 atoms): 10 s on 4 vCPUs (AMD EPYC).", "The learned potential PET-OMat, screening and relaxations of candidate slabs, 6 runs (at most 128 atoms): from 2.1 min (1 face) to 9.0 min (16 faces) on 16 vCPUs, summing to 24 min.", "r²SCAN single point, 21 runs: from 19 s (30 atoms, 42 k-points) to 16 min (150 atoms, 24 k-points, cell with vacuum) on 16 vCPUs, summing to 73 min.", "r²SCAN single point, 8 runs: from 23 s (15 atoms, 50 k-points) to 67 s (30 atoms, 10 k-points, cell with vacuum) on 4 vCPUs (AMD EPYC), summing to 4.5 min.", "r²SCAN single point (180 atoms, 20 k-points, cell with vacuum): 11 min on 32 vCPUs (AMD EPYC).", "r²SCAN relaxation in a fixed cell, 3 runs (cell with vacuum): from 27 s (30 atoms, 8 k-points, 6 steps) to 3.1 min (120 atoms, 4 k-points, 8 steps) on 16 vCPUs (AMD EPYC), summing to 4.2 min.", "r²SCAN single point with band energies (45 atoms, 10 k-points, bands at 24 k-points, cell with vacuum): 75 s on 16 vCPUs (AMD EPYC).", "r²SCAN single point with band energies, 2 runs (15 atoms, bands at 1 k-point): 13 s (30 k-points) and 16 s (48 k-points) on 4 vCPUs (AMD EPYC).", "HSE06 single point with band energies (15 atoms, 48 k-points, bands at 1 k-point): 82 s on 16 vCPUs (Intel Xeon).", "HSE06 single point (30 atoms, 3 k-points, cell with vacuum): 3.1 min on 16 vCPUs (AMD EPYC).", "Together these used 35 vCPU-hours.", "These runs were for 8 cuts of its faces together."]}}